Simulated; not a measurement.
{"formula": "MgRh3B", "space_group": "Amm2", "property": "orbital make-up of the electronic states", "method": {"name": "r²SCAN, with Löwdin's projections of the states", "program": "our DFT code", "known_error": "In our tests on 61 crystals, our DFT code and VASP agreed within 0.05 eV on a centre and 1 point on a share nine times in ten, but another choice of orbitals often changes a share by 10 to 60% of itself, and typically moves a centre by 0.1 eV, or by 0.3 for an early metal's d and 0.7 for a metal's p."}, "notes": ["Our DFT code projects the states on free atoms' orbitals, made orthogonal by Löwdin's method, and our own script averages over energy, so counts and shares are approximate.", "A shell's centre is the mean energy of the middle 80% of its filled states, over all its element's atoms, and its marks are the means around their 10% and 90% points. Its count includes its share of the bonds, so a formally empty shell has one too.", "Energies are from the Fermi level, and states are counted down to −12 eV, or −17 for B 2p. A shell may have gaps between its marks, so its centre is a mean and needn't be a level. Weight in a distant band can pull a mark far out, and the centre too.", "Densities of states are of both spins, and are converged to about 5%, except beside narrow peaks and in dips. Those at the Fermi level are averaged over about 0.1 eV, so beside a steep edge they take in its tail.", "The rest of the states lies in shells that aren't named, such as most elements' outer s, or in no orbital, as between the atoms. Most metals' empty p shells aren't projected on, so their neighbours' counts and shares take in part of that weight."], "values": {"filled_shells": {"Rh 4d": {"electrons_per_atom": 8.3, "centre_eV": -2.83, "lower_mark_eV": -5.3, "upper_mark_eV": -0.8}, "B 2p": {"electrons_per_atom": 2.4, "centre_eV": -4.83, "lower_mark_eV": -6.3, "upper_mark_eV": -1.7}}, "states_at_the_fermi_level_per_eV_per_atom": 0.7, "mean_states_per_eV_per_atom_in_ranges_from_the_fermi_level": {"−1.5 to 0 eV": 0.88, "−0.3 to 0 eV": 0.66, "0 to 0.3 eV": 0.66, "0 to 1.5 eV": 0.42}, "shares_at_the_fermi_level_percent": {"Rh 4d": 88, "B 2p": 4, "the rest": 8}, "states_at_the_fermi_level_per_eV_per_atom_of_its_element": {"Rh 4d": 1.02, "B 2p": 0.13}}, "structure": {"cell": {"a": 2.887, "b": 5.599, "c": 8.177}, "sites": [["Mg", "2a", 0, 0, 0], ["Rh", "2a", 0, 0, 0.4646], ["Rh", "4e", 0.5, 0.2428, 0.237], ["B", "2a", 0, 0, 0.7055]], "relaxed_in": "r²SCAN", "starting_structure": "a calculated one from the Alexandria database"}, "ground_state": {"method": "r²SCAN", "program": "our DFT code", "energy_above_hull_meV_per_atom": 61, "magnetic_order": "none"}, "notes_on_the_results": {"notes": ["Within 1.5 eV of the Fermi level the density of states, per eV and atom and averaged over about 0.1 eV, is highest (1.49) at −1.40 eV. Within 1.5 eV of the Fermi level it is lowest (0.25) at the upper end of that range."]}, "run_times": {"this_property": ["Our DFT code, r²SCAN single point with density of states (5 atoms, 768 k-points, 4,508-point k-mesh for the density of states): 30 s on 16 vCPUs (Intel Xeon)."]}}